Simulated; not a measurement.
{"formula": "NiPdCuGa", "space_group": "I-4m2", "property": "electric field gradients and quadrupole couplings", "method": {"name": "r²SCAN", "program": "our DFT code", "known_error": "In our tests on 74 crystals, 83 quadrupole couplings of various elements lay typically 10% from the measured ones, and within 25% four times in five, though small ones can be far off."}, "notes": ["The gradients are for atoms at rest. Vzz is the tensor's principal value of largest size. A coupling is the size of eQVzz/h, for the isotope's tabulated quadrupole moment Q (Stone, IAEA, INDC(NDS)-0833, 2021).", "The gradient at Pd is what is left of large parts that cancel. In our repeats of gradients over 0.3 × 10²¹ V/m² that passed our other checks, our DFT code's and VASP's sizes differed by over a quarter at 3 of 36 sites of Pd and 12 of 55 of Pt.", "The gradient at Ni is less sure than the known error says. In our repeats of gradients over 0.3 × 10²¹ V/m² that passed our other checks, our DFT code's and VASP's sizes differed by over a quarter at 17 of 48 sites of Ni and 12 of 44 of Ir, against 4% of all others."], "caution": "Some of these results are doubtful; see the notes after them.", "values": {"sites": {"Ni": {"Vzz_1e21_V_per_m2": 3.13, "asymmetry": 0.0, "isotope": "61Ni", "quadrupole_coupling_size_MHz": 12.2, "highest_NQR_line_MHz": 6.12}, "Pd": {"Vzz_1e21_V_per_m2": 4.7, "asymmetry": 0.0, "isotope": "105Pd", "quadrupole_coupling_size_MHz": 75.0, "highest_NQR_line_MHz": 22.5}, "Cu": {"Vzz_1e21_V_per_m2": -2.02, "asymmetry": 0.0, "Vzz_axis": "along c", "isotope": "63Cu", "quadrupole_coupling_size_MHz": 10.7, "highest_NQR_line_MHz": 5.37}, "Ga": {"Vzz_1e21_V_per_m2": -2.07, "asymmetry": 0.0, "isotope": "69Ga", "quadrupole_coupling_size_MHz": 8.58, "highest_NQR_line_MHz": 4.29}}}, "structure": {"cell": {"a": 3.852, "c": 6.781}, "sites": [["Ni", "2a", 0, 0, 0], ["Pd", "2b", 0, 0, 0.5], ["Cu", "2c", 0, 0.5, 0.25], ["Ga", "2d", 0, 0.5, 0.75]], "relaxed_in": "r²SCAN", "starting_structure": "a calculated one from the Alexandria database"}, "ground_state": {"method": "r²SCAN", "program": "our DFT code", "energy_above_hull_meV_per_atom": 39, "magnetic_order": "none"}, "notes_on_the_results": {"notes": ["By Löwdin's projections, Cu's d orbitals hold 9.75 electrons, and dxy + dx²−y² − (dxz + dyz)/2 − dz² is −0.02, with z along the axis of Vzz. These counts move charge from anions to cations, so they compare only between sites with like neighbours, and to about 0.03 electron. A positive imbalance makes Vzz more positive, but uneven p orbitals, which aren't counted, often outweigh it.", "At Ni, Pd and Ga, a coarser mesh of k-points may change the gradient by up to a quarter, or by 0.04 × 10²¹ V/m² where it is small."]}, "run_times": {"this_property": ["Our DFT code, r²SCAN single point with electric field gradients (4 atoms, 21,296 k-points): 39 s on 16 vCPUs (AMD EPYC).", "Our DFT code, r²SCAN single point with electric field gradients (4 atoms, 7,776 k-points): 54 s on 4 vCPUs (AMD EPYC).", "Our DFT code, r²SCAN single point (4 atoms, 4,500 k-points): 45 s on 4 vCPUs (AMD EPYC).", "Together these used 17 vCPU-minutes."]}}